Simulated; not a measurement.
{"formula": "LiNi(SO4)F", "space_group": "P-1", "property": "band gap", "method": {"name": "HSE06, without phonons or spin–orbit coupling", "program": "dft", "known_error": "In our tests on 44 magnetic insulators of 3d metals, HSE06 missed the measured gap, mostly an edge of absorption, by 0.7 eV on average, and was usually too wide."}, "notes": ["Whether the gap is direct is judged in the zone of the magnetic cell, which is twice as large as the crystal's primitive cell and folds its bands.", "Excitations within a partly filled d shell can absorb light far below this gap.", "The remaining notes are on the crystal's structure and ground state.", "r²SCAN+U can choose the wrong magnetic order, or give one to a crystal that really has none."], "structure": {"cell": {"a": 5.122, "b": 5.377, "c": 7.135, "alpha": 106.87, "beta": 107.74, "gamma": 98.75}, "sites": [["Li", "2i", 0.2793, 0.6451, 0.2957], ["Ni", "1a", 0, 0, 0], ["Ni", "1b", 0, 0, 0.5], ["S", "2i", 0.3239, 0.6456, 0.7531], ["O", "2i", 0.0921, 0.6507, 0.8373], ["O", "2i", 0.2849, 0.7875, 0.6006], ["O", "2i", 0.3167, 0.3619, 0.6419], ["O", "2i", 0.3977, 0.2353, 0.0746], ["F", "2i", 0.1238, 0.917, 0.2583]], "relaxed_in": "r²SCAN+U (U = 2.4 eV on Ni)", "starting_structure": "a calculated one from the Open Quantum Materials Database"}, "values": {"band_gap_eV": 5.87, "gap_type": "direct", "least_direct_gap_eV": 5.87, "sizes_of_the_largest_moments_within_atomic_spheres_μB": {"Ni": 1.74}}, "ground_state": {"method": "r²SCAN+U", "program": "dft", "energy_above_hull_meV_per_atom": 1, "band_gap_eV": 4.62, "magnetic_order": "antiferromagnetic"}, "run_times": {"this_property": ["HSE06 single point with band energies (32 atoms, 24 k-points, bands at 6 k-points, spin-polarised): 78 s on 16 vCPUs (AMD EPYC)."]}}